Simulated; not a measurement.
{"formula": "Hg2SeS", "space_group": "P3m1", "property": "electric field gradients and quadrupole couplings", "method": {"name": "r²SCAN+rVV10", "program": "dft", "known_error": "These runs use's own PAW data, which differ from the ground state's."}, "notes": ["The gradients are for atoms at rest. Vzz is the tensor's principal value of largest size. A coupling is the size of eQVzz/h, for the isotope's tabulated quadrupole moment Q (Stone, IAEA, INDC(NDS)-0833, 2021). A site's number counts its element's sites in the structure's order.", "Spin–orbit coupling is left out, which can move the gradients at and beside Hg. In our tests it moved some heavy elements' by next to nothing, and Bi's in Bi₂Se₃ by over half."], "caution": "Some of these results are doubtful; see the notes after them.", "values": {"sites": {"Hg1": {"Vzz_1e21_V_per_m2": 2.85, "asymmetry": 0.0, "Vzz_axis": "along c (towards a neighbouring Se)", "isotope": "201Hg", "quadrupole_coupling_size_MHz": 26.7, "highest_NQR_line_MHz": 13.4}, "Hg2": {"Vzz_1e21_V_per_m2": -2.6, "asymmetry": 0.0, "Vzz_axis": "along c (towards a neighbouring S)", "isotope": "201Hg", "quadrupole_coupling_size_MHz": 24.3, "highest_NQR_line_MHz": 12.2}, "Se": {"Vzz_1e21_V_per_m2": 3.32, "asymmetry": 0.0}, "S": {"Vzz_1e21_V_per_m2": -0.91, "asymmetry": 0.0, "isotope": "33S", "quadrupole_coupling_size_MHz": 1.53, "highest_NQR_line_MHz": 0.765}}}, "structure": {"cell": {"a": 4.251, "c": 6.971}, "sites": [["Hg", "1a", 0, 0, 0], ["Hg", "1b", "1/3", "2/3", 0.4777], ["Se", "1a", 0, 0, 0.6174], ["S", "1b", "1/3", "2/3", 0.1117]], "relaxed_in": "r²SCAN+rVV10", "starting_structure": "a calculated one from the Alexandria database"}, "ground_state": {"method": "r²SCAN+rVV10", "program": "dft", "energy_above_hull_meV_per_atom": 43, "magnetic_order": "none"}, "notes_on_the_results": {"notes": ["At Se and S, a coarser mesh of k-points may change the gradient by up to a quarter, or by 0.04 × 10²¹ V/m² where it is small.", "We haven't compared a gradient at Hg1 and Hg2 with measurement, so the known error doesn't cover it.", "The remaining notes are on the crystal's structure and ground state.", "Another structure of this formula, one from the Materials Project in space group P-4m2, lies 5 meV per atom below the crystal.", "The ground state's bands, in r²SCAN+rVV10, touch or overlap only slightly, and that functional can close a real gap."]}, "run_times": {"this_property": ["r²SCAN+rVV10 single point with electric field gradients (4 atoms, 10,800 k-points): 5.3 min on 4 vCPUs (Intel Xeon).", "r²SCAN+rVV10 single point with electric field gradients on a coarser k-mesh as a check (4 atoms, 4,356 k-points): 73 s on 4 vCPUs (Intel Xeon).", "Together these used 26 vCPU-minutes."]}}